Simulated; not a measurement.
{"formula": "Sc4Ru3Si", "space_group": "P4/mmm", "property": "Bader charges", "method": {"name": "r²SCAN, with Bader's analysis of the density", "program": "our DFT code", "known_error": "In our tests on over 100 crystals, our DFT code's and VASP's mean charges of an element differed by 0.01 e in the median, and by about 0.3 e at most, in perchlorates, where our DFT code's match a calculation with all the electrons."}, "notes": ["Sites are numbered by element in the order of the structure's list, and are given only where an element's atoms differ by 0.05 e or more.", "A Bader charge is not an oxidation state: in a salt it's usually smaller, and in an alloy it also counts how the atoms share the space.", "Our own script averages the atoms' charges, and gives any maximum of the density on a bond between two like atoms of a non-metal or metalloid to those atoms.", "Electrons between the atoms, as in an electride, count as an atom's unless the density has a maximum there."], "structure": {"cell": {"a": 3.261, "c": 12.489}, "sites": [["Sc", "2g", 0, 0, 0.1241], ["Sc", "2g", 0, 0, 0.37], ["Ru", "1c", 0.5, 0.5, 0], ["Ru", "2h", 0.5, 0.5, 0.2574], ["Si", "1d", 0.5, 0.5, 0.5]], "relaxed_in": "r²SCAN", "starting_structure": "a calculated one from the Alexandria database"}, "values": {"mean_charges_e": {"Sc": 1.48, "Ru": -1.55, "Si": -1.3}, "charges_of_unlike_sites_e": {"Sc1": 1.51, "Sc2": 1.46}, "mean_basin_volumes_Å3": {"Sc": 10.2, "Ru": 23.2, "Si": 22.4}}, "ground_state": {"method": "r²SCAN", "program": "our DFT code", "energy_above_hull_meV_per_atom": 67, "magnetic_order": "none"}, "run_times": {"this_property": ["Our DFT code, r²SCAN single point with Bader charges (8 atoms, 676 k-points): 17 s on 4 vCPUs (AMD EPYC)."]}}